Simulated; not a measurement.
{"formula": "TlLaGeSe4", "space_group": "Pbca", "property": "point defect", "of": {"defect": "Zr on La's site"}, "method": {"name": "DD-RSH-CAM supercell at one k-point, with the atoms held where r²SCAN+rVV10 left them after a search in PBEsol, and corrected for its size", "program": "VASP 6.6.1, with our DFT code for the band gap and the permittivities, and pydefect 0.10.1 for the correction", "known_error": "Seventeen donors' levels were 0.19 eV from measured ones on average, but the six deeper than 0.1 eV were 0.4 off and the worst 1.7."}, "notes": ["Charges from +1 to −1 were calculated, in a supercell of 112 atoms whose images lie 13.6 Å apart. There, at one mean-value k-point, away from Γ, VASP relaxed twelve defect structures with PBEsol, and then, with r²SCAN+rVV10, the best at each charge that the defect held. A relaxation stops, often at its first step in the second functional, once it is predicted to gain under 4 meV more in the first or 8 meV in the second, and that gain is counted. One that runs out of steps may have up to 50 meV left. The size correction (after Kumagai and Oba) uses a static permittivity taken as 14.4 to 19.1 by axis. In our DFT code's perturbation theory with r²SCAN a polar vibration is too near zero in frequency to fix the permittivity, and that vibration is taken as real and very soft.", "Where Zr has a partly filled d or f shell, its levels are less sure, since its structures and spins come from semilocal functionals, and a hybrid too can misplace such a shell.", "Only the nearest neighbours are listed, so longer bonds may be left out.", "The remaining notes are on the crystal's structure and ground state.", "The gap in r²SCAN+rVV10 is typically 20 to 30% too narrow, by our tests.", "With spin–orbit coupling a gap in r²SCAN+rVV10 is usually too narrow, so it needn't be nearer the real one than the gap without."], "caution": "Some of these results are doubtful; see the notes after them.", "structure": {"cell": {"a": 7.132, "b": 19.116, "c": 11.54}, "sites": [["Tl", "8c", 0.1695, 0.1969, 0.2476], ["La", "8c", 0.2277, 0.0664, 0.8935], ["Ge", "8c", 0.2158, 0.1134, 0.5564], ["Se", "8c", 0.0331, 0.685, 0.0015], ["Se", "8c", 0.0726, 0.5844, 0.4069], ["Se", "8c", 0.0932, 0.6605, 0.7031], ["Se", "8c", 0.1232, 0.0047, 0.6411]], "relaxed_in": "r²SCAN+rVV10", "starting_structure": "a measured one from the Crystallography Open Database"}, "values": {"host_band_gap_eV": 2.21, "stable_charges": [1, 0, -1], "transition_levels": [{"charges": "+1/0", "above_valence_band_eV": 1.66, "below_conduction_band_eV": 0.55}, {"charges": "0/-1", "above_valence_band_eV": 1.89, "below_conduction_band_eV": 0.32}]}, "ground_state": {"method": "r²SCAN+rVV10", "program": "our DFT code", "energy_above_hull_meV_per_atom": 0, "magnetic_order": "none"}, "notes_on_the_results": {"notes": ["VASP then ran DD-RSH-CAM on four of the defect's structures and on the perfect cell, with the atoms held. Those are the states that were stable in r²SCAN or might become so, with any other spin that lay lowest in PBEsol but that neither of the two could hold, and the hybrid hasn't tested any other charge. The valence-band top is the perfect cell's highest level, moved by r²SCAN's step from its k-point to the true top, and the gap of 2.2 eV is DD-RSH-CAM's by our DFT code. These values leave out spin–orbit coupling, which narrows the ground state's gap by 0.13 eV. DD-RSH-CAM's share of exact exchange falls from 100% at short range to 13% at long range, which is the inverse of the crystal's electronic permittivity, and is half way between at 0.4 Å.", "As the Fermi level rises through the gap, the defect's charge goes from +1 to 0, then −1. (+1/0) lies 1.66 eV above the valence-band top and 0.55 eV below the conduction-band bottom. (0/−1) lies 1.89 eV above the valence-band top and 0.32 eV below the conduction-band bottom.", "Counting from the valence-band top, the study from r²SCAN+rVV10's energies, in HSE06's gap of 2.0 eV, has (+1/0) at 1.44 eV; (0/−1) at 1.55 eV. That puts (+1/0) 0.55 eV and (0/−1) 0.44 eV below HSE06's conduction-band bottom.", "At a charge of +1, it has 7 Se at 2.79 to 2.92 Å and 1 Ge at 3.55 Å, where La had 8 Se at 3.08 to 3.34 Å and 1 Ge at 3.64 Å (of which 1 Se is now 3.66 Å away). At a charge of 0, with one unpaired electron and 73% of the atoms' spin on one Zr, it has 7 Se at 2.77 to 2.99 Å and 1 Ge at 3.53 Å, where La had 8 Se at 3.08 to 3.34 Å and 1 Ge at 3.64 Å (of which 1 Se is now 3.66 Å away). At a charge of −1, it has 7 Se at 2.54 to 3.05 Å and 1 Ge at 3.69 Å, where La had 8 Se at 3.08 to 3.34 Å and 1 Ge at 3.64 Å (of which 1 Se is now 3.78 Å away), and lies 0.3 Å off the site, and one Se atom has moved 0.9 Å off its site.", "The charge 0 is stable by only 0.11 eV, which is within this method's error, so it may not be stable at all.", "The remaining notes are on the crystal's structure and ground state.", "The ground state's band edges weren't searched for again with spin–orbit coupling, so its gap with that may be too wide."]}, "run_times": {"this_property": ["Our DFT code, r²SCAN DFPT permittivity and Born charges with their ground state (56 atoms, 12 k-points, further k-points of its own for the field's response): 8.0 min on 16 vCPUs (Intel Xeon).", "Our DFT code, RPA@r²SCAN dielectric matrix at one q-point with its ground state (56 atoms, 2 k-points, 6,563 empty bands, 100 eV screening cutoff): 70 min on 32 vCPUs (Intel Xeon).", "Our DFT code, DD-RSH-CAM single point (56 atoms, 4 k-points): 14 min on 32 vCPUs (Intel Xeon).", "Our DFT code, DD-RSH-CAM's screened stand-in single point with band energies (56 atoms, 4 k-points, bands at 3 k-points): 22 min on 32 vCPUs (Intel Xeon).", "Our DFT code, r²SCAN single point (56 atoms, 6 k-points): 1.7 min on 4 vCPUs (Intel Xeon).", "Our DFT code, r²SCAN single point (56 atoms, 30 k-points): 59 s on 16 vCPUs (Intel Xeon).", "Our DFT code, r²SCAN single point with band energies, 5 runs (56 atoms): from 33 s (6 k-points, bands at 23 k-points) to 1.8 min (6 k-points, bands at 42 k-points) on 16 vCPUs, summing to 4.8 min.", "Our DFT code, HSE06 single point with band energies (56 atoms, 4 k-points, bands at 3 k-points): 17 min on 32 vCPUs (Intel Xeon).", "Our DFT code, r²SCAN DFPT Γ-point phonons, permittivity and Born charges with their ground state (56 atoms, 12 k-points, further k-points of its own for the field's response): 16 min on 16 vCPUs (Intel Xeon).", "pydefect, finite-size charge corrections, 19 runs: 2 to 4 s each on 4 vCPUs, summing to 48 s.", "Its runs, timed or not, include those on the perfect crystal, and the semilocal search for the defect's structures."]}}